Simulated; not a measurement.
{"formula": "In0.75Y0.25N", "space_group": "P6_3mc", "property": "random alloy", "of": {"alloy": "In1-xYxN", "x": 0.25}, "method": {"name": "r²SCAN on a special quasirandom cell of 120 atoms, at 0 K and without the entropy of mixing; the gap is HSE06's without spin–orbit coupling, self-consistent on one k-point, plus what a dense mesh adds in the end members, and with degenerate band edges averaged", "program": "The DFT code, and icet 4.0 for the arrangement", "known_error": "In our tests on 14 alloys of tetrahedral semiconductors, the gap (with spin–orbit coupling, where that was calculated) was on average 0.2 eV narrower than the measured one (mostly at low temperature)."}, "notes": ["The distances are means over each shared site's 4 nearest atoms."], "structure": {"cell": {"a": 3.622, "c": 5.694}, "sites": [[{"In": 0.75, "Y": 0.25}, "2b", "1/3", "2/3", 0], ["N", "2b", "1/3", "2/3", 0.3866]], "relaxed_in": "r²SCAN", "starting_structure": "one between the relaxed InN and YN, both begun in the structure of InN, which is a measured one from the Crystallography Open Database"}, "values": {"band_gap_eV": 1.5, "band_gap_with_spin_orbit_eV": 1.5, "gap_type": "direct", "valence_top_at": "Γ", "conduction_bottom_at": "Γ", "bowing_at_this_x_eV": null, "end_members_gaps_in_this_structure_eV": {"InN": 0.67}, "mixing_energy_meV_per_atom": 44.1, "interaction_parameter_eV_per_shared_site": 0.47, "formation_energy_eV_per_atom": -0.494, "density_g_per_cm3": 6.28, "volume_Å3_per_atom": 16.18, "volume_above_vegards_law_percent": 0.8, "mean_nearest_neighbour_distances_Å": {"In–N": 2.17, "Y–N": 2.25}}, "ground_state": {"method": "r²SCAN", "program": "dft", "energy_above_hull_meV_per_atom": 70}, "notes_on_the_results": {"notes": ["The bowing has no value, since the end members' structures differ too much. Taken as they stand, the gaps would give −1.53 eV.", "That figure is of the gap at Γ, which is 0.67 eV in InN and 2.82 in YN.", "In the form that it relaxes to, YN has a gap of 1.69 eV.", "YN relaxes far from this structure, into space group P6_3/mmc, and the mixing energy and Vegard's law are taken from that form.", "Among measured and predicted phases the hull is of InN (P6_3mc) and YN (Fm-3m), and lies 26 meV per atom below those end members.", "The structure is the supercell's average, in InN's symmetry, and the atoms lie up to 0.19 Å from its sites. A learned potential took the relaxation's first steps, and DFT finished it.", "The formation energy is relative to tetragonal In, hcp Y (ferromagnetic in r²SCAN, unlike the real metal; the moments lower that metal by about 40 meV per Y atom) and N₂ molecules."]}, "run_times": {"this_property": ["r²SCAN single point, 4 runs (4 atoms): from 3 s (600 k-points, light settings) to 9 s (240 k-points) on 4 vCPUs (AMD EPYC), summing to 21 s.", "r²SCAN relaxation (4 atoms, 847 k-points, 5 steps): 7 s on 4 vCPUs (AMD EPYC).", "r²SCAN relaxation (4 atoms, 4,332 k-points, 3 steps): 8 s on 16 vCPUs (AMD EPYC).", "r²SCAN single point with band energies, 2 runs (4 atoms, 847 k-points): 3 s (bands at 3 k-points) and 6 s (bands at 300 k-points) on 4 vCPUs (AMD EPYC).", "The learned potential PET-MAD, first guess at the structure, which DFT may not use (4 atoms): 14 s on 4 vCPUs (AMD EPYC).", "r²SCAN single point, 3 runs (4 atoms): from 7 s (180 k-points, spin-polarised) to 9 s (108 k-points, spin-polarised) on 4 vCPUs (AMD EPYC), summing to 24 s.", "r²SCAN relaxation, 5 runs (4 atoms): from 5 s (100 k-points, 2 steps) to 10 s (75 k-points, 11 steps) on 4 vCPUs (AMD EPYC), summing to 37 s.", "r²SCAN relaxation (120 atoms, 2×2×2 k-mesh, 5 steps): 1.9 min on 16 vCPUs (AMD EPYC).", "r²SCAN single point with band energies, 5 runs (4 atoms): from 4 s (180 k-points, bands at 8 k-points) to 7 s (180 k-points, bands at 89 k-points) on 4 vCPUs (AMD EPYC), summing to 24 s.", "r²SCAN single point with band energies (120 atoms, 1 k-point, bands at 1 k-point): 21 s on 16 vCPUs (AMD EPYC).", "The learned potential PET-MAD, relaxations of the shaken end members, with the choice of their supercell (120 atoms): 86 s on 4 vCPUs (AMD EPYC).", "HSE06 single point with band energies, 4 runs (4 atoms, bands at 2 k-points): from 9 s (30 k-points) to 15 s (320 k-points) on 16 vCPUs (AMD EPYC), summing to 47 s.", "icet and the learned potential PET-MAD, search for a special quasirandom structure, and its relaxation to start DFT from (120 atoms): 89 s on 4 vCPUs (AMD EPYC).", "r²SCAN+SOC single point with band energies, 2 runs (4 atoms, 30 k-points, bands at 2 k-points): 7 s each on 4 vCPUs (AMD EPYC).", "HSE06 single point with unfolded bands (120 atoms, 1 k-point, bands at 1 k-point): 27 min on 16 vCPUs (AMD EPYC).", "Together these used 8.5 vCPU-hours.", "Its runs, timed or not, include those on its pure end members."]}}